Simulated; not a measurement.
{"material": "Sb(0001) on Si₃N₄(10−10) (α-silicon nitride structure)", "family": "metal films on covalent crystals", "design": {"metal": "Sb(0001)", "substrate": "alpha-Si3N4(10-10)"}, "interface": "Sb(0001) on Si₃N₄(10−10) (α-silicon nitride structure)", "metal_structure": "α-arsenic", "model": "A clean film on a clean face, at 0 K. It is strained to a common cell with at least six of its atoms to a layer, and never to a smaller one or a multiple of that, even where the two lattices match, so it usually meets the face at many different sites. The work of adhesion is the work to part them, or twice the metal's surface energy if that is less. The contact angle follows from it by the Young–Dupré equation.", "method": "r²SCAN+rVV10 with PAW, in the DFT code. The learned potential PET-MAD searched for the face's reconstruction and the film's placing, and DFT relaxed the lowest that it found, with the ceramic's lower half held and the film's outer layers rigid. There is no dipole correction. The search had left different reconstructions on the slab's top and its underside, and the film was laid on each. The first is the top's, and the second is the underside's, copied to the top. The work is counted from the more stable interface, which is the second, to the lower of the two bare slabs and of the two free films. The structures, the distances and the work before the sides relax are that interface's. The ceramic's surface energy is that of a slab with the lower of those two reconstructions on both sides, by r²SCAN+rVV10, with its own PAW datasets and a smooth cutoff centred on 510 eV. Each material's crystal, the ceramic's surface energy and the metal's were calculated once beforehand, and aren't among this design's timed runs. The crystals are from the DFT code, and a surface energy whose method isn't given above is from the DFT code.", "check_against_measurements": {"summary": "This method failed its check. The work of adhesion was compared with published wetting, mostly read at second hand. Nearly all is of liquid drops, whose works were divided by 0.78, the median ratio of the liquids' measured tensions to the calculated surface energies. On 27 pairs, changes were 0.65 J/m² off, where 0.45 was allowed and predicting none gives 0.61, and the values were 0.7 J/m² too high on average, perhaps because the measured faces were oxidised. Changes of metal on one crystal were 0.44 off, against 0.70, and changes of crystal 0.92, against 0.36. The angle was not scored, and the height and the barrier are unchecked. Only six of the listed crystals were compared, and no film of Sb, Bi or a compound.", "properties": {}}, "caution": "Some of these results are doubtful; see the notes after them.", "work_of_adhesion_J_per_m2": 0.37, "work_to_part_J_per_m2": 0.37, "work_to_part_before_sides_relax_J_per_m2": 0.56, "work_to_part_by_PET_MAD_J_per_m2": 0.18, "given_back_as_sides_relax_J_per_m2": {"film": 0.03, "ceramic": 0.16}, "contact_angle_degrees": 76, "metal_surface_energy_J_per_m2": 0.3, "ceramic_surface_energy_mean_of_both_faces_J_per_m2": 2.9, "first_layer_above_highest_ceramic_atom_angstrom": 2.52, "first_layer_to_nearest_ceramic_atom": {"Sb–Si": {"least_angstrom": 2.69, "mean_angstrom": 3.74, "film_atoms": 8, "film_atoms_near_the_least": 1, "near_means_within_angstrom": 0.35}, "Sb–N": {"least_angstrom": 3.12, "mean_angstrom": 3.42, "film_atoms": 8, "film_atoms_near_the_least": 4, "near_means_within_angstrom": 0.35}}, "in_the_top_angstrom_of_a_cell_of_the_bare_face": "5 N and 2 Si, for the reconstruction under the film", "area_angstrom2": 130.4, "film_principal_strains": [0.0328, -0.0271], "angle_as_laid_between_film_shortest_in_plane_bond_and_face_shortest_repeat_degrees": 0.0, "k_mesh": [3, 2, 1], "electron_barrier_with_HSE06_edges_eV": 3.24, "ceramic_HSE06_gap_on_its_mesh_eV": 6.14, "barrier_range_over_the_middle_atoms_eV": 0.94, "barrier_definition": "The bulk's HSE06 conduction edge, lined up on the electrostatic potential at the slab's middle atoms, less the slab's r²SCAN+rVV10 Fermi level. The range is the span of those atoms' line-ups. That span is between single sites of a thin, relaxed slab, and isn't the mean's error. In 173 test designs the innermost atoms alone moved the mean by at most about 0.25 eV.", "crystals": ["Si₃N₄ is indexed in P31c, with a = 7.742 Å, c = 5.614 Å, as DFT relaxed it. It started from the Materials Project's entry mp-2245, which PET-MAD relaxed first.", "Sb is indexed in R-3m, with a = 4.328 Å, c = 11.344 Å, as DFT relaxed it. It started from the Crystallography Open Database's entry 9009655, which PET-MAD relaxed first."], "structure_relaxed_by_PET_MAD": {"cell_angstrom": [[-7.742, 0.0, 0.0], [0.0, -16.843, 0.0], [0.0, 0.0, 34.845]], "elements": ["Si", "Si", "Si", "Si", "Si", "Si", "N", "N", "N", "N", "N", "N", "N", "N", "N", "N", "N", "N", "N", "N", "N", "Si", "Si", "Si", "Si", "Si", "Si", "Si", "Si", "Si", "Si", "Si", "Si", "N", "N", "N", "N", "N", "N", "N", "N", "N", "N", "N", "N", "N", "N", "N", "N", "N", "N", "Si", "Si", "Si", "Si", "Si", "Si", "Si", "Si", "Si", "Si", "Si", "Si", "N", "N", "N", "N", "N", "N", "N", "N", "N", "N", "N", "N", "N", "N", "N", "Si", "Si", "Si", "Si", "Si", "Si", "Si", "Si", "Si", "Si", "Si", "Si", "N", "N", "N", "N", "N", "N", "N", "N", "N", "N", "N", "N", "N", "N", "N", "Si", "Si", "Si", "Si", "Si", "Si", "Si", "Si", "Si", "Si", "Si", "Si", "N", "N", "N", "N", "N", "N", "N", "N", "N", "N", "N", "N", "N", "N", "N", "N", "N", "N", "Si", "Si", "Si", "Si", "Si", "Si", "Si", "Si", "Si", "Si", "Si", "Si", "N", "N", "N", "N", "N", "N", "N", "N", "N", "N", "N", "N", "N", "N", "N", "Si", "Si", "Si", "Si", "Si", "Si", "Sb", "Sb", "Sb", "Sb", "Sb", "Sb", "Sb", "Sb", "Sb", "Sb", "Sb", "Sb", "Sb", "Sb", "Sb", "Sb", "Sb", "Sb", "Sb", "Sb", "Sb", "Sb", "Sb", "Sb", "Sb", "Sb", "Sb", "Sb", "Sb", "Sb", "Sb", "Sb", "Sb", "Sb", "Sb", "Sb", "Sb", "Sb", "Sb", "Sb", "Sb", "Sb", "Sb", "Sb", "Sb", "Sb", "Sb", "Sb"], "positions_angstrom": [[-2.397, -8.589, 6.534], [-2.397, -2.974, 6.534], [-2.397, -14.203, 6.534], [-4.316, -6.738, 6.71], [-4.316, -1.124, 6.71], [-4.316, -12.353, 6.71], [-6.486, -8.555, 5.5], [-6.486, -2.94, 5.5], [-6.486, -14.169, 5.5], [-5.366, -5.536, 5.989], [-5.366, -16.764, 5.989], [-5.366, -11.15, 5.989], [-3.924, -8.261, 5.928], [-3.924, -2.646, 5.928], [-3.924, -13.875, 5.928], [-1.309, -9.82, 6.053], [-1.309, -4.205, 6.053], [-1.309, -15.434, 6.053], [-1.311, -7.289, 6.152], [-1.311, -1.675, 6.152], [-1.311, -12.903, 6.152], [-0.106, -8.535, 6.346], [-0.106, -2.92, 6.346], [-0.106, -14.149, 6.346], [-1.415, -5.728, 6.854], [-1.415, -0.114, 6.854], [-1.415, -11.342, 6.854], [-6.213, -5.592, 7.577], [-6.213, -16.82, 7.577], [-6.213, -11.206, 7.577], [-5.227, -3.794, 6.013], [-5.227, -15.023, 6.013], [-5.227, -9.408, 6.013], [-3.04, -5.784, 7.486], [-3.04, -0.17, 7.486], [-3.04, -11.398, 7.486], [-5.354, -6.969, 8.086], [-5.354, -1.355, 8.086], [-5.354, -12.583, 8.086], [-0.1, -5.645, 8.052], [-0.1, -0.031, 8.052], [-0.1, -11.26, 8.052], [-7.652, -8.493, 8.14], [-7.652, -2.879, 8.14], [-7.652, -14.108, 8.14], [-5.274, -9.738, 8.033], [-5.274, -4.123, 8.033], [-5.274, -15.352, 8.033], [-2.644, -8.797, 8.268], [-2.644, -3.182, 8.268], [-2.644, -14.411, 8.268], [-3.626, -10.168, 8.594], [-3.626, -4.553, 8.594], [-3.626, -15.782, 8.594], [-6.079, -8.352, 8.725], [-6.079, -2.738, 8.725], [-6.079, -13.967, 8.725], [-1.23, -8.552, 9.21], [-1.23, -2.937, 9.21], [-1.23, -14.166, 9.21], [-0.337, -5.706, 9.775], [-0.337, -0.091, 9.775], [-0.337, -11.32, 9.775], [-1.194, -9.927, 10.279], [-1.194, -4.313, 10.279], [-1.194, -15.541, 10.279], [-1.208, -7.139, 10.213], [-1.208, -1.525, 10.213], [-1.208, -12.753, 10.213], [-3.872, -10.427, 10.279], [-3.872, -4.813, 10.279], [-3.872, -16.041, 10.279], [-6.017, -8.585, 10.432], [-6.017, -2.97, 10.432], [-6.017, -14.199, 10.432], [-6.566, -5.803, 10.652], [-6.566, -0.189, 10.652], [-6.566, -11.418, 10.652], [-5.442, -10.128, 10.974], [-5.442, -4.514, 10.974], [-5.442, -15.742, 10.974], [-2.522, -10.128, 11.358], [-2.522, -4.514, 11.358], [-2.522, -15.742, 11.358], [-6.393, -7.321, 11.523], [-6.393, -1.707, 11.523], [-6.393, -12.935, 11.523], [-1.571, -7.335, 11.914], [-1.577, -1.726, 11.896], [-1.578, -12.945, 11.901], [-2.716, -8.622, 12.223], [-2.716, -2.999, 12.23], [-2.714, -14.231, 12.233], [-2.187, -5.785, 12.44], [-2.168, -0.182, 12.455], [-2.166, -11.402, 12.47], [0.019, -7.643, 12.572], [-0.003, -2.018, 12.6], [-0.004, -13.242, 12.6], [-5.089, -9.949, 12.672], [-5.097, -4.342, 12.677], [-5.097, -15.564, 12.671], [-5.082, -7.119, 12.636], [-5.083, -1.508, 12.62], [-5.085, -12.737, 12.627], [-4.212, -8.51, 13.118], [-4.227, -2.906, 13.102], [-4.223, -14.128, 13.108], [-5.116, -5.754, 13.7], [-5.119, -0.138, 13.672], [-5.114, -11.358, 13.677], [-2.221, -5.61, 14.151], [-2.229, -16.796, 14.15], [-2.231, -11.152, 14.172], [-7.536, -7.374, 14.269], [-7.515, -1.77, 14.29], [-7.514, -12.98, 14.287], [-6.548, -5.993, 14.633], [-6.535, -0.389, 14.617], [-6.536, -11.604, 14.613], [-1.452, -7.038, 14.646], [-1.431, -1.346, 14.858], [-1.428, -12.555, 14.871], [-3.794, -5.704, 14.792], [-3.804, -0.084, 14.753], [-3.807, -11.315, 14.77], [-3.991, -8.457, 14.852], [-4.01, -2.858, 14.831], [-3.997, -14.082, 14.84], [-1.548, -9.781, 14.883], [-1.523, -4.206, 14.811], [-1.511, -15.41, 14.811], [-6.929, -8.607, 15.394], [-6.951, -2.999, 15.425], [-6.933, -14.221, 15.402], [-1.38, -12.229, 16.856], [-1.319, -6.651, 17.548], [-1.381, -1.024, 16.843], [-2.348, -8.328, 15.328], [-2.382, -2.822, 15.293], [-2.369, -14.027, 15.31], [-5.304, -8.548, 16.021], [-5.314, -2.949, 16.032], [-5.307, -14.162, 16.03], [-3.995, -5.762, 16.566], [-3.997, -0.132, 16.526], [-4.0, -11.356, 16.548], [-5.206, -10.106, 16.76], [-5.208, -4.506, 16.76], [-5.205, -15.727, 16.748], [-5.218, -7.035, 16.864], [-5.2, -1.418, 16.838], [-5.219, -12.638, 16.845], [-0.084, -11.057, 16.955], [-0.105, -5.463, 16.996], [-0.078, -16.7, 16.96], [-1.516, -8.3, 16.932], [-1.571, -2.77, 16.899], [-1.534, -13.984, 16.91], [-2.705, -5.79, 17.55], [-2.637, -0.16, 17.399], [-2.662, -11.429, 17.456], [-0.467, -9.513, 16.191], [-0.496, -3.97, 16.177], [-0.466, -15.17, 16.172], [-6.298, -11.394, 16.337], [-6.317, -5.806, 16.361], [-6.291, -0.186, 16.342], [-7.902, -2.607, 20.161], [-11.858, -0.543, 20.174], [-8.077, -6.895, 20.098], [-11.804, -4.677, 19.974], [-7.951, -11.129, 20.19], [-11.813, -9.019, 19.999], [-7.965, -15.258, 20.19], [-11.808, -13.19, 20.124], [-13.141, -2.665, 21.683], [-9.287, -0.538, 21.651], [-13.046, -6.845, 21.448], [-9.316, -4.727, 21.54], [-13.108, -11.061, 21.612], [-9.347, -9.007, 21.586], [-13.155, -15.26, 21.672], [-9.302, -13.185, 21.7], [-10.716, -2.652, 24.054], [-6.844, -0.547, 24.054], [-10.716, -6.863, 24.054], [-6.844, -4.758, 24.054], [-10.716, -11.074, 24.054], [-6.844, -8.968, 24.054], [-10.716, -15.284, 24.054], [-6.844, -13.179, 24.054], [-8.135, -2.652, 25.564], [-12.006, -0.547, 25.564], [-8.135, -6.863, 25.564], [-12.006, -4.758, 25.564], [-8.135, -11.074, 25.564], [-12.006, -8.968, 25.564], [-8.135, -15.284, 25.564], [-12.006, -13.179, 25.564], [-13.296, -2.652, 27.835], [-9.425, -0.547, 27.835], [-13.296, -6.863, 27.835], [-9.425, -4.758, 27.835], [-13.296, -11.074, 27.835], [-9.425, -8.968, 27.835], [-13.296, -15.284, 27.835], [-9.425, -13.179, 27.835], [-10.716, -2.652, 29.346], [-6.844, -0.547, 29.346], [-10.716, -6.863, 29.346], [-6.844, -4.758, 29.346], [-10.716, -11.074, 29.346], [-6.844, -8.968, 29.346], [-10.716, -15.284, 29.346], [-6.844, -13.179, 29.346]]}, "structure_relaxed_by_DFT": {"cell_angstrom": [[-7.742, 0.0, 0.0], [0.0, -16.843, 0.0], [0.0, 0.0, 34.845]], "elements": ["Si", "Si", "Si", "Si", "Si", "Si", "N", "N", "N", "N", "N", "N", "N", "N", "N", "N", "N", "N", "N", "N", "N", "Si", "Si", "Si", "Si", "Si", "Si", "Si", "Si", "Si", "Si", "Si", "Si", "N", "N", "N", "N", "N", "N", "N", "N", "N", "N", "N", "N", "N", "N", "N", "N", "N", "N", "Si", "Si", "Si", "Si", "Si", "Si", "Si", "Si", "Si", "Si", "Si", "Si", "N", "N", "N", "N", "N", "N", "N", "N", "N", "N", "N", "N", "N", "N", "N", "Si", "Si", "Si", "Si", "Si", "Si", "Si", "Si", "Si", "Si", "Si", "Si", "N", "N", "N", "N", "N", "N", "N", "N", "N", "N", "N", "N", "N", "N", "N", "Si", "Si", "Si", "Si", "Si", "Si", "Si", "Si", "Si", "Si", "Si", "Si", "N", "N", "N", "N", "N", "N", "N", "N", "N", "N", "N", "N", "N", "N", "N", "N", "N", "N", "Si", "Si", "Si", "Si", "Si", "Si", "Si", "Si", "Si", "Si", "Si", "Si", "N", "N", "N", "N", "N", "N", "N", "N", "N", "N", "N", "N", "N", "N", "N", "Si", "Si", "Si", "Si", "Si", "Si", "Sb", "Sb", "Sb", "Sb", "Sb", "Sb", "Sb", "Sb", "Sb", "Sb", "Sb", "Sb", "Sb", "Sb", "Sb", "Sb", "Sb", "Sb", "Sb", "Sb", "Sb", "Sb", "Sb", "Sb", "Sb", "Sb", "Sb", "Sb", "Sb", "Sb", "Sb", "Sb", "Sb", "Sb", "Sb", "Sb", "Sb", "Sb", "Sb", "Sb", "Sb", "Sb", "Sb", "Sb", "Sb", "Sb", "Sb", "Sb"], "positions_angstrom": [[-2.397, -8.589, 6.534], [-2.397, -2.974, 6.534], [-2.397, -14.203, 6.534], [-4.316, -6.738, 6.71], [-4.316, -1.124, 6.71], [-4.316, -12.353, 6.71], [-6.486, -8.555, 5.5], [-6.486, -2.94, 5.5], [-6.486, -14.169, 5.5], [-5.366, -5.536, 5.989], [-5.366, -16.764, 5.989], [-5.366, -11.15, 5.989], [-3.924, -8.261, 5.928], [-3.924, -2.646, 5.928], [-3.924, -13.875, 5.928], [-1.309, -9.82, 6.053], [-1.309, -4.205, 6.053], [-1.309, -15.434, 6.053], [-1.311, -7.289, 6.152], [-1.311, -1.675, 6.152], [-1.311, -12.903, 6.152], [-0.106, -8.535, 6.346], [-0.106, -2.92, 6.346], [-0.106, -14.149, 6.346], [-1.415, -5.728, 6.854], [-1.415, -0.114, 6.854], [-1.415, -11.342, 6.854], [-6.213, -5.592, 7.577], [-6.213, -16.82, 7.577], [-6.213, -11.206, 7.577], [-5.227, -3.794, 6.013], [-5.227, -15.023, 6.013], [-5.227, -9.408, 6.013], [-3.04, -5.784, 7.486], [-3.04, -0.17, 7.486], [-3.04, -11.398, 7.486], [-5.354, -6.969, 8.086], [-5.354, -1.355, 8.086], [-5.354, -12.583, 8.086], [-0.1, -5.645, 8.052], [-0.1, -0.031, 8.052], [-0.1, -11.26, 8.052], [-7.652, -8.493, 8.14], [-7.652, -2.879, 8.14], [-7.652, -14.108, 8.14], [-5.274, -9.738, 8.033], [-5.274, -4.123, 8.033], [-5.274, -15.352, 8.033], [-2.644, -8.797, 8.268], [-2.644, -3.182, 8.268], [-2.644, -14.411, 8.268], [-3.626, -10.168, 8.594], [-3.626, -4.553, 8.594], [-3.626, -15.782, 8.594], [-6.079, -8.352, 8.725], [-6.079, -2.738, 8.725], [-6.079, -13.967, 8.725], [-1.23, -8.552, 9.21], [-1.23, -2.937, 9.21], [-1.23, -14.166, 9.21], [-0.337, -5.706, 9.775], [-0.337, -0.091, 9.775], [-0.337, -11.32, 9.775], [-1.194, -9.927, 10.279], [-1.194, -4.313, 10.279], [-1.194, -15.541, 10.279], [-1.208, -7.139, 10.213], [-1.208, -1.525, 10.213], [-1.208, -12.753, 10.213], [-3.872, -10.427, 10.279], [-3.872, -4.813, 10.279], [-3.872, -16.041, 10.279], [-6.017, -8.585, 10.432], [-6.017, -2.97, 10.432], [-6.017, -14.199, 10.432], [-6.566, -5.803, 10.652], [-6.566, -0.189, 10.652], [-6.566, -11.418, 10.652], [-5.442, -10.128, 10.974], [-5.442, -4.514, 10.974], [-5.442, -15.742, 10.974], [-2.522, -10.128, 11.358], [-2.522, -4.514, 11.358], [-2.522, -15.742, 11.358], [-6.393, -7.321, 11.523], [-6.393, -1.707, 11.523], [-6.393, -12.935, 11.523], [-1.572, -7.333, 11.924], [-1.578, -1.726, 11.898], [-1.579, -12.944, 11.902], [-2.717, -8.623, 12.217], [-2.718, -2.998, 12.223], [-2.714, -14.231, 12.228], [-2.191, -5.784, 12.436], [-2.174, -0.183, 12.45], [-2.17, -11.404, 12.464], [0.021, -7.635, 12.569], [-0.004, -2.007, 12.598], [-0.005, -13.236, 12.598], [-5.089, -9.95, 12.667], [-5.101, -4.341, 12.671], [-5.098, -15.565, 12.666], [-5.078, -7.116, 12.626], [-5.079, -1.503, 12.611], [-5.081, -12.734, 12.618], [-4.212, -8.507, 13.12], [-4.23, -2.906, 13.101], [-4.224, -14.127, 13.107], [-5.121, -5.755, 13.703], [-5.118, -0.138, 13.676], [-5.113, -11.357, 13.678], [-2.221, -5.611, 14.153], [-2.223, -16.794, 14.149], [-2.224, -11.144, 14.17], [-7.536, -7.374, 14.273], [-7.511, -1.77, 14.294], [-7.51, -12.978, 14.288], [-6.547, -5.998, 14.637], [-6.529, -0.394, 14.621], [-6.531, -11.61, 14.612], [-1.454, -7.043, 14.622], [-1.424, -1.341, 14.849], [-1.421, -12.549, 14.86], [-3.794, -5.701, 14.778], [-3.796, -0.077, 14.745], [-3.799, -11.311, 14.757], [-3.989, -8.453, 14.848], [-4.007, -2.851, 14.823], [-3.992, -14.08, 14.833], [-1.541, -9.775, 14.864], [-1.514, -4.206, 14.794], [-1.502, -15.407, 14.793], [-6.928, -8.609, 15.384], [-6.951, -2.992, 15.422], [-6.929, -14.222, 15.391], [-1.374, -12.225, 16.856], [-1.302, -6.661, 17.61], [-1.374, -1.028, 16.85], [-2.343, -8.321, 15.332], [-2.375, -2.828, 15.28], [-2.36, -14.027, 15.299], [-5.308, -8.542, 16.019], [-5.315, -2.949, 16.032], [-5.308, -14.16, 16.029], [-3.985, -5.76, 16.563], [-3.99, -0.126, 16.524], [-3.998, -11.348, 16.539], [-5.204, -10.104, 16.748], [-5.199, -4.504, 16.744], [-5.2, -15.724, 16.744], [-5.215, -7.033, 16.86], [-5.189, -1.417, 16.834], [-5.214, -12.634, 16.832], [-0.084, -11.065, 16.934], [-0.096, -5.459, 17.005], [-0.075, -16.71, 16.945], [-1.506, -8.298, 16.92], [-1.566, -2.766, 16.881], [-1.514, -13.975, 16.892], [-2.68, -5.794, 17.508], [-2.622, -0.146, 17.372], [-2.654, -11.421, 17.426], [-0.472, -9.516, 16.187], [-0.499, -3.985, 16.179], [-0.463, -15.179, 16.165], [-6.296, -11.392, 16.341], [-6.316, -5.803, 16.375], [-6.285, -0.191, 16.353], [-7.875, -2.582, 20.121], [-11.874, -0.537, 20.197], [-8.015, -6.909, 20.084], [-11.81, -4.644, 20.056], [-7.948, -11.138, 20.225], [-11.777, -9.004, 20.035], [-7.952, -15.235, 20.194], [-11.82, -13.214, 20.152], [-13.142, -2.644, 21.732], [-9.274, -0.532, 21.639], [-12.88, -6.842, 21.587], [-9.264, -4.711, 21.499], [-13.097, -11.066, 21.643], [-9.309, -9.002, 21.594], [-13.157, -15.266, 21.725], [-9.305, -13.195, 21.736], [-10.74, -2.645, 23.979], [-6.869, -0.54, 23.979], [-10.74, -6.856, 23.979], [-6.869, -4.75, 23.979], [-10.74, -11.066, 23.979], [-6.869, -8.961, 23.979], [-10.74, -15.277, 23.979], [-6.869, -13.172, 23.979], [-8.159, -2.645, 25.489], [-12.03, -0.54, 25.489], [-8.159, -6.856, 25.489], [-12.03, -4.75, 25.489], [-8.159, -11.066, 25.489], [-12.03, -8.961, 25.489], [-8.159, -15.277, 25.489], [-12.03, -13.172, 25.489], [-13.32, -2.645, 27.76], [-9.449, -0.54, 27.76], [-13.32, -6.856, 27.76], [-9.449, -4.75, 27.76], [-13.32, -11.066, 27.76], [-9.449, -8.961, 27.76], [-13.32, -15.277, 27.76], [-9.449, -13.172, 27.76], [-10.74, -2.645, 29.27], [-6.869, -0.54, 29.27], [-10.74, -6.856, 29.27], [-6.869, -4.75, 29.27], [-10.74, -11.066, 29.27], [-6.869, -8.961, 29.27], [-10.74, -15.277, 29.27], [-6.869, -13.172, 29.27]]}, "notes_on_the_results": {"warnings": ["The ceramic's top, from which the height is taken, is at its highest Si, and 0.23 Å above the bare face's. Of the atoms in its outer 1 Å, 1 of 6 Si has risen by 0.74 Å and 1 of 15 N has risen by 0.13 Å. The rest have kept their heights within 0.1 Å.", "The face's reconstructions come from short searches, so the film or the bare face may prefer yet another."]}, "run_times": ["search of a film's placings with PET-MAD (216 atoms): 467 s on 16 vCPUs (AMD EPYC).", "r²SCAN+rVV10 relaxation of a slab, 5 runs (48 to 216 atoms): 41 to 1,529 s each on 16 vCPUs (AMD EPYC, Intel Xeon).", "r²SCAN+rVV10 single point of a bare slab, 2 runs (168 atoms): 94 to 104 s each on 16 vCPUs (Intel Xeon).", "r²SCAN+rVV10 single point of a bare film in the DFT code, 2 runs (48 atoms): 34 to 37 s each on 16 vCPUs (AMD EPYC, Intel Xeon).", "r²SCAN+rVV10 single point of a joined cell, 2 runs (216 atoms): 74 to 103 s each on 32 vCPUs (AMD EPYC, Intel Xeon).", "r²SCAN+rVV10 single point of a crystal (28 atoms): 23 s on 16 vCPUs (Intel Xeon).", "HSE06 single point of a crystal (28 atoms): 81 s on 16 vCPUs (Intel Xeon).", "search of a film's placings with PET-MAD (216 atoms): 143 s on 16 vCPUs (AMD EPYC).", "r²SCAN+rVV10 relaxation of a joined cell (216 atoms): 181 s on 32 vCPUs (AMD EPYC).", "r²SCAN+rVV10 relaxation of a bare slab, 2 runs (168 atoms): 161 to 881 s each on 16 vCPUs (AMD EPYC, Intel Xeon).", "r²SCAN+rVV10 relaxation of a bare film in the DFT code, 2 runs (48 atoms): 87 to 359 s each on 16 vCPUs (AMD EPYC, Intel Xeon)."]}